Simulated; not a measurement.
{"formula": "Na3NdY2S6", "space_group": "C2/m", "property": "band gap", "method": {"name": "HSE06, without phonons or spin–orbit coupling", "program": "our DFT code", "known_error": "In our tests on six semiconductors with 4f electrons in the core, HSE06's gap was narrower than the measured one, mostly an edge of absorption, by 0.35 eV on average and by up to 0.6."}, "notes": ["Real 4f levels can lie within the gap, and absorb light below it.", "Coordinates of k are in the reciprocal axes of the conventional cell.", "The remaining notes are on the crystal's structure and ground state.", "Nd is calculated as trivalent, with its 4f electrons held in the core, so their moment and levels are left out. Its PAW file is pslibrary's, regenerated with an added f projector that was set by agreement with VASP."], "values": {"band_gap_eV": 3.2, "gap_type": "indirect", "valence_top_at": "Γ", "conduction_bottom_at": "zone-boundary point k = (0, 1, 0)", "least_direct_gap_eV": 3.53, "least_direct_gap_at": "zone-boundary point k = (0.5, 0.5, −0.5)"}, "structure": {"cell": {"a": 6.973, "b": 12.079, "c": 7.027, "beta": 109.33}, "sites": [["Na", "2a", 0, 0, 0], ["Na", "4g", 0, 0.3336, 0], ["Nd", "2d", 0, 0.5, 0.5], ["Y", "4h", 0, 0.1668, 0.5], ["S", "4i", 0.2352, 0, 0.7313], ["S", "8j", 0.2478, 0.3291, 0.7303]], "relaxed_in": "r²SCAN", "starting_structure": "a calculated one from the Alexandria database"}, "ground_state": {"method": "r²SCAN", "program": "our DFT code", "energy_above_hull_meV_per_atom": 4, "band_gap_eV": 2.65, "magnetic_order_without_4f_moments": "none"}, "run_times": {"this_property": ["Our DFT code, HSE06 single point with band energies (12 atoms, 36 k-points, bands at 3 k-points): 3.3 min on 16 vCPUs (Intel Xeon)."]}}